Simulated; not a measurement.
{"formula": "C8H7N3OS", "space_group": "P2_1/c", "property": "refractive index and optical absorption", "method": {"name": "r²SCAN+rVV10 by independent particles, moved to HSE06's gap, without excitons, local fields, phonons or spin–orbit coupling", "program": "dft", "known_error": "In our tests on three crystals of molecules or rare-gas atoms the refractive index was 6 to 9% too high, partly because their relaxed cells are denser than the measured ones."}, "notes": ["Local fields, which are strong in a molecule or a molecular ion, would lower the index most along its bonds, and can halve the birefringence, though they hardly changed a carbonate's.", "The onsets rest on HSE06's gap, which is too narrow in such crystals, and leave out excitons, which lower a real edge and so take back much of that error, or reverse it. In our two tests, that gap lay 0.3 and 0.4 eV above the measured edge of absorption.", "Coordinates of k are in the reciprocal axes of the conventional cell.", "The remaining notes are on the crystal's structure and ground state.", "In a crystal of molecules, the gap in r²SCAN+rVV10 was typically 35 to 45% narrower than by G₀W₀ in our tests."], "values": {"refractive_index_at_long_wavelengths": 1.94, "electronic_permittivity": 3.78, "refractive_index_at_589_nm": 2.06, "refractive_index_at_589_nm_by_polarisation": {"along b": 1.9, "nearly perpendicular to the ab plane": 2.05, "at 10° from a": 2.21}, "birefringence_at_long_wavelengths": 0.265, "birefringence_at_589_nm": 0.313, "abbe_number": 9.0, "onset_of_direct_absorption_at_1_per_μm_eV": 3.29, "onset_above_band_gap_eV": 0.47, "onset_of_direct_absorption_at_10_per_μm_eV": 3.29, "direct_absorption_at_589_nm_per_μm": 0, "efficiency_of_an_ideal_solar_cell_0.5_μm_thick_by_direct_absorption_percent": 1.9}, "structure": {"cell": {"a": 9.77, "b": 4.118, "c": 19.917, "beta": 100.25}, "sites": [["C", "4e", 0.0009, 0.1014, 0.1753], ["C", "4e", 0.0558, 0.1155, 0.8736], ["C", "4e", 0.1349, 0.6192, 0.575], ["C", "4e", 0.1367, 0.2234, 0.1763], ["C", "4e", 0.2056, 0.7253, 0.5231], ["C", "4e", 0.3366, 0.6148, 0.5226], ["C", "4e", 0.3422, 0.1869, 0.1201], ["C", "4e", 0.3994, 0.5636, 0.8437], ["H", "4e", 0.0542, 0.68, 0.285], ["H", "4e", 0.1596, 0.2113, 0.8736], ["H", "4e", 0.1501, 0.6081, 0.9857], ["H", "4e", 0.3336, 0.0807, 0.3047], ["H", "4e", 0.3578, 0.6914, 0.3445], ["H", "4e", 0.3948, 0.6849, 0.4833], ["H", "4e", 0.407, 0.0514, 0.3935], ["O", "4e", 0.198, 0.0787, 0.7172], ["N", "4e", 0.008, 0.725, 0.5765], ["N", "4e", 0.2053, 0.0983, 0.1235], ["N", "4e", 0.4047, 0.0869, 0.0711], ["S", "4e", 0.4343, 0.0633, 0.6835]], "relaxed_in": "r²SCAN+rVV10", "starting_structure": "a measured one from the Crystallography Open Database"}, "ground_state": {"method": "r²SCAN+rVV10", "program": "dft", "energy_above_hull_meV_per_atom": 241, "magnetic_order": "none"}, "notes_on_the_results": {"notes": ["Every transition is moved up by 0.66 eV, which makes the least direct gap 3.29 eV, as in HSE06. The band gap in HSE06 is 2.82 eV, and without phonons nothing is absorbed between the two.", "The transition across r²SCAN+rVV10's least direct gap, at a point near k = (0.16, 0, 0.07), is weak: its Kane energy 2|p|²/m is 0.03 eV, as a mean over polarisations. That is summed over the 2 transitions within about 0.03 eV of the lowest. The first transition at that point whose mean Kane energy is 1 eV or more lies 0.73 eV higher. But absorption is strong just above that gap, so the transition across the least direct gap doesn't describe the edge.", "The polarisations' onsets lie close together: their spread, from where one reaches 1 per μm to where all do, is 0.03 eV.", "Up to 10 eV, the mean ε₂, smoothed by 0.1 eV, has 5 peaks, of which the lowest in energy and the most prominent are 4.7 at 3.6 eV, 5.5 at 4.0 eV, 4.6 at 6.3 eV and 2.3 at 8.2 eV.", "Sunlight (AM1.5G) offers 3.0 mA/cm² above the band gap of 2.82 eV, of which a film 500 nm thick on a mirror, with no reflection at its front, absorbs 0.8 by direct transitions. With only the radiative loss of a perfect absorber with that gap, a film's efficiency would be 1.9%. With so indirect a gap a real film also absorbs with a phonon's help, as silicon does, and could be far more efficient."]}, "run_times": {"this_property": ["HSE06 single point with band energies (80 atoms, 18 k-points, bands at 8 k-points): 80 s on 32 vCPUs (Intel Xeon).", "r²SCAN+rVV10 single point with independent-particle optics (80 atoms, 24 k-points, 12-point k-mesh for the optics, 324 bands, k·p interpolation between the k-points): 63 s on 16 vCPUs (AMD EPYC).", "r²SCAN+rVV10 single point with independent-particle optics (80 atoms, 24 k-points, 1 k-point for the optics, 111 empty bands): 57 s on 16 vCPUs (Intel Xeon).", "Together these used 75 vCPU-minutes."]}}